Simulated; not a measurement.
{"formula": "K2YNpSe4", "space_group": "P2/m", "property": "Mössbauer parameters", "of": {"nucleus": "237Np"}, "method": {"name": "r²SCAN+rVV10", "program": "dft", "known_error": "In our tests its isomer shifts missed 6 measured ones by 6 mm/s on average, of a range of 92."}, "notes": ["The parameters are for atoms at rest. They are calculated with harder PAW data than usual. Velocities are for the γ ray of 59.54 keV. The coupling is eQVzz, for the ground level's tabulated quadrupole moment Q of +3886 mb (Stone, IAEA, INDC(NDS)-0833, 2021).", "The isomer shift is against NpAl₂, from the density at the nucleus by a straight line that is fitted to the measured shifts of 6 sites. So few sites, of which only one is in a metal, make the known error itself unsure. The one of Np(VI) was missed by 16 mm/s when it was left out of the fit. We haven't compared this nucleus's calculated couplings with measured ones.", "Spin–orbit coupling is left out, which can move the gradients at and beside Np. In our tests it moved some heavy elements' by next to nothing, and Bi's in Bi₂Se₃ by over half.", "The gradients are those of the magnetic state, whose order, uneven filling of the orbitals or slight distortion can give a site a gradient or an asymmetry that the structure's symmetry forbids.", "The remaining notes are on the crystal's structure and ground state.", "A partly filled 5f shell has several states in r²SCAN, and a calculation can end in one that is up to 0.1 eV per atom above the lowest, with another gap and another ranking of the magnetic orders.", "The ground state's moments on neptunium are the spins alone, without the orbital moments that spin–orbit coupling brings. The real moments on neptunium, and their order, may be quite different, or they may vanish.", "r²SCAN puts the filled 5f levels of neptunium too high and the empty ones too low, so the real gap may be much wider than r²SCAN's.", "The ground state's two gaps alone don't show whether spin–orbit coupling has inverted the bands.", "With spin–orbit coupling a gap in r²SCAN+rVV10 is usually too narrow, unless the bands are inverted, so it needn't be nearer the real one than the gap without.", "r²SCAN+rVV10 can choose the wrong magnetic order, or give one to a crystal that really has none."], "caution": "The crystal's structure or ground state is in some doubt; see the notes after the results.", "values": {"sites": {"Np": {"isomer_shift_mm_per_s": 23, "quadrupole_coupling_mm_per_s": null}}}, "structure": {"cell": {"a": 7.346, "b": 4.241, "c": 7.948, "beta": 107.98}, "sites": [["K", "1a", 0, 0, 0], ["K", "1e", 0.5, 0.5, 0], ["Y", "1f", 0, 0.5, 0.5], ["Np", "1g", 0.5, 0, 0.5], ["Se", "2m", 0.2307, 0, 0.7093], ["Se", "2n", 0.257, 0.5, 0.2885]], "relaxed_in": "r²SCAN+rVV10", "starting_structure": "a calculated one from the Alexandria database"}, "ground_state": {"method": "r²SCAN+rVV10", "program": "dft", "energy_above_hull_meV_per_atom": 3, "magnetic_order": "ferromagnetic", "kind_of_order_is_decided_in_this_method": false}, "notes_on_the_results": {"notes": ["At Np the calculation gives a quadrupole coupling eQVzz of +21.04 mm/s, from Vzz = +10.8 at 61° to its shortest bond (to Se) and η = 0.10, with Vzz in 10²¹ V/m².", "No quadrupole coupling is given as a value, since the f shell may be partly filled, and this calculation can't be relied on for which of its orbitals are filled.", "No hyperfine field is given, since at Np it usually comes mostly from the 5f electrons' orbital moment, which needs spin–orbit coupling.", "The remaining notes are on the crystal's structure and ground state.", "The magnetic order is undecided, since the lowest states are too close to rank with confidence.", "The gap depends on the order: in r²SCAN+rVV10 and on the same k-points, another state, with opposed spins and no net moment, has a gap that is 0.36 eV wider."]}, "run_times": {"this_property": ["r²SCAN+rVV10 single point with electric field gradients (8 atoms, 240 k-points, spin-polarised, 800 eV cutoff): 6.9 min on 16 vCPUs (Intel Xeon)."]}}